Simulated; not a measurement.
{"formula": "Sr2CaNi7B2", "space_group": "R-3m", "property": "relaxed structure and formation energy", "method": {"name": "r²SCAN", "program": "dft", "known_error": "On alloys and other crystals with few anions or none in our tests, it missed measured formation enthalpies by 0.05 eV per atom and volumes by 1.5% on average. Its competing phases and elements may have used any of our builds. Put on one zero, their energies agreed within 0.13 meV per atom in nine of ten, but about one magnetic run in fifty ended in another state."}, "notes": ["A learned potential took the relaxation's first steps, and DFT finished it. No distortion of lower symmetry was looked for, except any that an order of spins or orbitals brings, so the crystal may be unstable against one.", "The hull is built from a list of measured and predicted phases of these elements, in the same method. Most of those were relaxed by a learned potential and then loosely by DFT, which in a few left the potential's cell as it was.", "In our tests the cohesive energies of 22 transition metals missed by 0.4 eV per atom on average, and a compound carries its elements' errors in proportion.", "The states at the Fermi level are averaged over about 0.1 eV.", "A label such as Ni1 counts that element's sites, in the structure's order.", "Our list of phases has no other structure of this formula, so none was compared."], "values": {"formation_energy_eV_per_atom": -0.22, "energy_above_hull_meV_per_atom": 22, "cohesive_energy_eV_per_atom": 4.44, "band_gap_eV": 0.0, "states_at_fermi_level_per_eV_per_atom": 0.2, "unenhanced_sommerfeld_coefficient_mJ_per_K2_per_mol_of_atoms": 0.47, "density_g_per_cm3": 6.41, "volume_Å3_per_atom": 13.99, "magnetic_order": "none", "dimensions_of_bonding": 3, "is_polar": false, "nearest_neighbours_Å": {"Ni–B": 1.99, "Ni–Ni": 2.5, "Ca–Ni": 2.92, "Sr–Ni": 3.03}, "neighbours": {"Sr": "12 Ni (3 at 3.03, 6 at 3.14 and 3 at 3.17 Å), 1 Ca at 3.11 Å and 3 Sr at 3.15 Å", "Ca": "12 Ni at 2.92 Å, 6 B at 2.99 Å and 2 Sr at 3.11 Å", "Ni1": "6 Ni at 2.69 Å and 6 Sr at 3.03 Å [icosahedron]", "Ni2": "2 B at 1.99 and 2.02 Å (96° apart), 6 Ni (2 at 2.50, 3 at 2.68 and 1 at 2.69 Å), 2 Ca at 2.92 Å and 3 Sr (2 at 3.14 and 1 at 3.17 Å)", "B": "6 Ni (3 at 1.99 and 3 at 2.02 Å) and 3 Ca at 2.99 Å"}, "lowest_mixture_of_other_formulas": [{"formula": "SrNi12B6", "space_group": "R-3m", "share_of_atoms": 0.352, "formation_energy_eV_per_atom": -0.351, "structure_is_from": "the Materials Project"}, {"formula": "Ca3Ni7B2", "space_group": "R-3m", "share_of_atoms": 0.333, "formation_energy_eV_per_atom": -0.316, "structure_is_from": "the Materials Project"}, {"formula": "Sr2Ni3", "space_group": "P-3m1", "share_of_atoms": 0.278, "formation_energy_eV_per_atom": -0.048, "structure_is_from": "OQMD"}, {"formula": "Sr", "share_of_atoms": 0.037}], "energy_above_that_mixture_meV_per_atom": 22}, "structure": {"cell": {"a": 5.181, "c": 21.667}, "sites": [["Sr", "6c", 0, 0, 0.1437], ["Ca", "3a", 0, 0, 0], ["Ni", "3b", 0, 0, 0.5], ["Ni", "18h", 0.1611, 0.8389, 0.3951], ["B", "6c", 0, 0, 0.3297]], "relaxed_in": "r²SCAN", "before_relaxation": {"source": "a calculated one, made by putting other elements into a structure from the Materials Project or the Crystallography Open Database and relaxing it with the learned potential PET-OMat", "space_group": "R-3m", "cell": {"a": 5.222, "c": 21.739}, "sites": [["Sr", "6c", 0, 0, 0.1431], ["Ca", "3a", 0, 0, 0], ["Ni", "3b", 0, 0, 0.5], ["Ni", "18h", 0.1613, 0.8387, 0.3953], ["B", "6c", 0, 0, 0.3298]]}}, "notes_on_the_results": {"notes": ["The formation energy is relative to fcc Sr (ferromagnetic in r²SCAN, unlike the real metal; the moments lower that metal by about 8 meV per Sr atom), fcc Ca, ferromagnetic fcc Ni and α-rhombohedral B.", "No lower state came from starting with parallel or opposed spins.", "It has no gap, as the valence and conduction bands overlap, by at least 0.40 eV."]}, "run_times": {"relaxation_and_ground_state": ["The learned potential PET-OMat, first guess at the structure, which DFT may not use (12 atoms): 8 s on 4 vCPUs (AMD EPYC).", "r²SCAN single point, 7 runs (12 atoms): from 8 s (256 k-points, light settings) to 30 s (675 k-points) on 4 vCPUs (AMD EPYC), summing to 1.8 min.", "r²SCAN single point, 3 runs (24 atoms, spin-polarised, light settings): from 17 s (98 k-points) to 37 s (128 k-points) on 16 vCPUs (AMD EPYC), summing to 87 s.", "r²SCAN relaxation (12 atoms, 245 k-points, 5 steps): 10 s on 16 vCPUs (AMD EPYC).", "r²SCAN single point with band energies, 2 runs (12 atoms, 320 k-points): 13 s (bands at 150 k-points) and 24 s (bands at 523 k-points) on 16 vCPUs (AMD EPYC).", "r²SCAN single point with band energies (12 atoms, 320 k-points, bands at 21 k-points): 23 s on 4 vCPUs (AMD EPYC).", "Together these used 45 vCPU-minutes."]}}